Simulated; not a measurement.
{"material": "amorphous Ti₇₁Ta₂₉ oxide", "family": "optical oxide films and glasses", "design": {"base": "Ti", "second": "Ta", "second_percent": 29, "third": null, "third_percent": 0, "fourth": null, "fourth_percent": 0}, "nominal_atomic_percent": {"O": 68.2, "Ta": 9.22, "Ti": 22.58}, "method": "One cell of this glass, which learned potentials quenched from the melt and DFT then relaxed. One cell's values scatter about the glass's. Springs kept the hot anions from pairing. So fast a quench leaves more disorder than a real glass has, and the composition may really crystallise or unmix. VASP then calculated the cells in r²SCAN+rVV10 at one k-point, without spin. A cell counts as relaxed if no force is over 0.15 eV/Å. A learned potential proposes how the ions follow a strain or a field, and directions in which it slides are pinned. That can leave one cell's modulus a fifth too high. The moduli are Voigt's averages, an upper bound. Neighbours are counted within 1.32 times the cation's usual distance to its three nearest anions, and their means are over the cations. The mean bond length averages each kind of bond's median. The formation energy is from the elements' crystals and molecules, whose runs had their own cutoff and k-meshes, with no correction. The electrons' responses are plain r²SCAN's. The spectrum is of independent electrons on a finer mesh, with the empty bands raised by HSE06's shift. Tauc's line is fitted where α is 30,000 to 200,000 per cm, and no gap is given where it ends well below the cells' lowest transitions. The index is at 633 nm, from ε∞ in a finite field, with that spectrum's dispersion.", "check_against_measurements": {"summary": "Against measurements on dense films and bulk glasses of oxides and oxynitrides, this method's mean error, and its root-mean-square error in a change, were: density 1% low and 5% (45 cases); Young's modulus 18% low and 21% (29 cases); index 1% high and 3% (34 cases); dielectric constant κ 3% low and 37% (76 cases); Tauc gap 13% low and 23% (31 cases, and 1 with no value). Over amorphous materials of all sorts, they were 1% high and 2% for 50 bond lengths, and 1% high and 13% for 53 coordination numbers. No formation energy or thermal conductivity was compared.", "properties": {"density": {"bar": "met", "least_change_taken_as_resolved": "12%"}, "Young's modulus": {"bar": "missed, with an error in a change of 21% (23% among films), against a bar of 11% and 64% for predicting no change", "least_change_taken_as_resolved": "26%"}, "refractive index": {"bar": "missed, with an error in a change of 4.1% among films, against a bar of 3.5% and 19% for predicting no change", "least_change_taken_as_resolved": "7%"}, "dielectric constant κ": {"bar": "missed, with an error in a change of 37% (45% among films), against a bar of 15% and 90% for predicting no change", "least_change_taken_as_resolved": "57%"}, "Tauc gap": {"bar": "missed, with an error in a change of 23%, against a bar of 9% and 39% for predicting no change", "least_change_taken_as_resolved": "26%"}, "mean bond length": {"bar": "missed, with an error in a change of 2.7% among films, against a bar of 2% and 22% for predicting no change", "least_change_taken_as_resolved": "4%"}, "mean coordination number": {"bar": "missed, with an error in a change of 13% (15% among films), against a bar of 10% and 69% for predicting no change", "least_change_taken_as_resolved": "17%"}}}, "atoms_in_the_cell": {"O": 71, "Ta": 10, "Ti": 23}, "density_g_per_cm3": 5.123, "youngs_modulus_gpa": 95.991, "mean_coordination": 5.364, "mean_bond_length_angstrom": 1.922, "formation_energy_ev_per_atom": -3.187, "static_dielectric_constant": 29.92, "refractive_index": 2.281, "tauc_gap_ev": 4.146, "bulk_modulus_gpa": 90.041, "shear_modulus_gpa": 36.296, "electronic_dielectric_constant": 4.918, "hse06_gap_between_levels_at_gamma_ev": 4.123, "failures": [], "structure_from_the_learned_potential": {"cubic_cell_side_angstrom": 10.952, "positions_angstrom": {"O": [[1.399, 5.969, 0.995], [7.557, 2.898, 0.43], [10.12, 6.207, 2.664], [2.526, 7.039, 7.155], [2.534, 9.469, 7.931], [6.818, 5.642, 6.723], [0.391, 5.266, 7.635], [7.873, 4.282, 9.048], [8.398, 0.028, 3.302], [0.839, 5.984, 4.651], [8.101, 1.364, 9.128], [6.303, 6.238, 9.719], [5.269, 3.784, 10.105], [0.101, 2.92, 5.75], [4.839, 6.657, 4.014], [0.049, 9.872, 1.826], [8.802, 7.228, 9.905], [6.454, 0.494, 7.004], [9.551, 6.58, 6.009], [4.292, 5.163, 7.79], [6.46, 7.132, 1.73], [7.003, 10.622, 1.296], [10.474, 4.97, 10.342], [10.361, 8.825, 4.09], [6.145, 8.974, 10.575], [3.844, 1.955, 6.639], [10.722, 1.234, 3.833], [10.565, 9.318, 6.649], [9.038, 2.921, 3.011], [1.838, 7.575, 2.808], [2.043, 3.375, 8.337], [5.533, 4.438, 2.046], [2.095, 9.215, 5.04], [5.013, 3.706, 4.96], [9.123, 0.866, 6.102], [9.969, 0.249, 8.327], [7.979, 7.4, 4.289], [1.351, 0.695, 6.9], [2.907, 4.952, 3.091], [0.726, 10.887, 9.974], [2.129, 4.22, 5.939], [0.508, 3.734, 2.539], [7.875, 9.522, 5.972], [1.836, 8.471, 0.019], [4.268, 8.379, 1.516], [9.136, 10.167, 10.705], [4.003, 5.985, 0.597], [3.975, 7.799, 9.669], [3.834, 2.598, 1.782], [8.673, 8.413, 1.603], [7.912, 9.456, 8.484], [6.105, 9.416, 3.794], [3.33, 10.659, 0.049], [2.53, 1.698, 4.267], [2.413, 3.71, 0.04], [9.702, 1.139, 1.05], [8.164, 5.306, 1.117], [5.631, 1.013, 10.325], [2.379, 10.253, 2.557], [7.492, 5.108, 3.59], [9.139, 4.238, 5.487], [6.121, 3.008, 7.772], [10.85, 2.502, 9.943], [6.54, 2.139, 2.766], [4.741, 0.211, 2.149], [4.862, 8.942, 6.256], [0.427, 8.422, 8.848], [7.429, 2.512, 5.251], [1.467, 1.309, 1.484], [5.511, 0.674, 4.763], [1.992, 5.829, 9.375]], "Ta": [[1.027, 5.486, 2.771], [10.941, 4.931, 5.921], [8.366, 6.783, 2.48], [0.587, 10.202, 7.986], [8.734, 5.419, 10.276], [6.05, 4.892, 8.291], [2.127, 7.678, 9.055], [9.354, 2.238, 4.892], [5.724, 2.235, 5.973], [2.124, 2.175, 6.024]], "Ti": [[3.076, 8.636, 6.375], [7.408, 3.548, 2.201], [4.156, 4.034, 0.601], [5.16, 10.569, 0.403], [1.157, 9.188, 3.375], [2.641, 7.302, 1.136], [8.187, 0.065, 7.524], [8.011, 8.895, 10.137], [6.129, 10.029, 5.627], [2.475, 4.993, 7.602], [4.623, 4.864, 3.589], [1.099, 3.953, 9.855], [9.134, 10.271, 1.755], [10.808, 2.026, 2.259], [7.961, 5.716, 5.294], [3.114, 1.179, 2.549], [6.569, 0.322, 2.928], [9.846, 1.048, 10.062], [5.392, 7.97, 2.913], [9.415, 8.453, 5.505], [6.72, 2.383, 9.889], [1.607, 10.485, 0.593], [5.266, 7.286, 10.814]]}}, "structure_relaxed_by_dft": {"cubic_cell_side_angstrom": 10.946, "positions_angstrom": {"O": [[1.41, 5.963, 0.99], [7.54, 2.887, 0.424], [10.127, 6.217, 2.647], [2.514, 7.015, 7.136], [2.528, 9.437, 7.927], [6.819, 5.629, 6.718], [0.376, 5.242, 7.646], [7.885, 4.279, 9.037], [8.395, 0.057, 3.321], [0.85, 6.014, 4.652], [8.086, 1.362, 9.12], [6.332, 6.244, 9.716], [5.276, 3.794, 10.106], [0.096, 2.906, 5.766], [4.858, 6.668, 4.016], [0.059, 9.873, 1.814], [8.827, 7.245, 9.918], [6.455, 0.491, 6.99], [9.547, 6.571, 6.005], [4.297, 5.148, 7.791], [6.458, 7.126, 1.732], [7.018, 10.624, 1.304], [10.483, 4.974, 10.333], [10.357, 8.834, 4.089], [6.14, 8.964, 10.592], [3.849, 1.947, 6.643], [10.731, 1.238, 3.813], [10.53, 9.305, 6.659], [9.025, 2.914, 2.992], [1.845, 7.585, 2.798], [2.026, 3.343, 8.285], [5.539, 4.441, 2.04], [2.073, 9.218, 5.044], [5.019, 3.709, 4.96], [9.127, 0.851, 6.087], [9.95, 0.242, 8.329], [7.977, 7.395, 4.293], [1.353, 0.678, 6.909], [2.937, 4.964, 3.06], [0.728, 10.887, 9.962], [2.122, 4.237, 5.918], [0.525, 3.74, 2.6], [7.863, 9.514, 5.965], [1.825, 8.472, 0.014], [4.272, 8.378, 1.505], [9.124, 10.158, 10.699], [4.013, 5.973, 0.597], [3.964, 7.789, 9.685], [3.835, 2.589, 1.778], [8.67, 8.432, 1.644], [7.879, 9.44, 8.47], [6.113, 9.422, 3.795], [3.329, 10.642, 0.062], [2.523, 1.708, 4.282], [2.405, 3.7, 0.008], [9.693, 1.141, 1.044], [8.174, 5.302, 1.109], [5.612, 1.0, 10.321], [2.384, 10.258, 2.567], [7.491, 5.11, 3.579], [9.153, 4.235, 5.445], [6.117, 2.999, 7.785], [10.827, 2.498, 9.927], [6.518, 2.143, 2.769], [4.74, 0.204, 2.15], [4.844, 8.919, 6.246], [0.417, 8.418, 8.855], [7.429, 2.507, 5.251], [1.471, 1.316, 1.482], [5.495, 0.672, 4.759], [2.012, 5.813, 9.353]], "Ta": [[1.036, 5.507, 2.781], [0.004, 4.928, 5.915], [8.36, 6.777, 2.482], [0.582, 10.195, 8.001], [8.74, 5.43, 10.264], [6.065, 4.888, 8.301], [2.124, 7.675, 9.052], [9.347, 2.234, 4.876], [5.718, 2.229, 5.98], [2.112, 2.186, 6.054]], "Ti": [[3.06, 8.616, 6.361], [7.388, 3.547, 2.183], [4.138, 4.02, 0.608], [5.147, 10.549, 0.415], [1.141, 9.191, 3.372], [2.641, 7.298, 1.124], [8.201, 0.049, 7.5], [7.999, 8.892, 10.124], [6.114, 10.025, 5.633], [2.496, 4.994, 7.583], [4.644, 4.87, 3.587], [1.089, 3.929, 9.812], [9.115, 10.277, 1.766], [10.801, 2.048, 2.252], [7.962, 5.705, 5.289], [3.098, 1.172, 2.567], [6.563, 0.333, 2.934], [9.803, 1.051, 10.057], [5.391, 7.983, 2.913], [9.402, 8.449, 5.505], [6.689, 2.367, 9.875], [1.591, 10.485, 0.594], [5.273, 7.271, 10.82]]}}, "run_times": ["melt and quench on the learned potential PET-MAD-S 1.6 (with VASP's single points, to correct its pressure), 4 runs (97 to 104 atoms): 7,814 to 9,356 s each on 4 vCPUs (AMD EPYC).", "r²SCAN+rVV10 relaxation in VASP, 6 runs (97 to 104 atoms): 406 to 6,473 s each on 16 vCPUs (AMD EPYC, Intel Xeon).", "r²SCAN response to a field in VASP, 4 runs (97 to 104 atoms): 1,071 to 2,686 s each on 16 vCPUs (AMD EPYC, Intel Xeon).", "r²SCAN+rVV10 force constants in VASP, 4 runs (97 to 104 atoms): 723 to 1,175 s each on 16 vCPUs (AMD EPYC, Intel Xeon).", "r²SCAN+rVV10 elastic constants in VASP, 6 runs (97 to 104 atoms): 631 to 3,442 s each on 16 vCPUs (AMD EPYC, Intel Xeon).", "HSE06 levels in VASP, 4 runs (97 to 104 atoms): 203 to 495 s each on 16 vCPUs (AMD EPYC, Intel Xeon).", "r²SCAN optical spectrum in VASP, 4 runs (97 to 104 atoms): 633 to 1,307 s each on 16 vCPUs (AMD EPYC, Intel Xeon).", "melt and quench on the learned potential PET-MAD-S 1.6, 2 runs (97 to 104 atoms): 4,672 to 5,036 s each on 4 vCPUs (Intel Xeon)."]}